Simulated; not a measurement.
{"formula": "LuBiO4", "space_group": "C2/c", "property": "band gap under pressure", "method": {"name": "r²SCAN, from cells of slightly less and more volume with the shape and atoms relaxed, at 0 K", "program": "dft", "known_error": "In our tests of r²SCAN on nine mostly stiff crystals without moments, the gap's dE/d ln V was on average 1.0 eV from the measured one and its dE/dP 7 meV per GPa, though a soft crystal's error per GPa can be many times that."}, "notes": ["The slopes leave out spin–orbit coupling, which can change them."], "values": {"gap_slope_with_pressure_meV_per_GPa": 15.6, "gap_slope_with_log_volume_eV": -2.28, "least_direct_gap_slope_with_log_volume_eV": -2.38, "hydrostatic_bulk_modulus_GPa": 146}, "structure": {"cell": {"a": 7.169, "b": 10.979, "c": 5.201, "beta": 131.8}, "sites": [["Lu", "4e", 0, 0.134, 0.25], ["Bi", "4e", 0, 0.6065, 0.25], ["O", "8f", 0.1824, 0.2807, 0.672], ["O", "8f", 0.248, 0.0279, 0.761]], "relaxed_in": "r²SCAN", "starting_structure": "a calculated one from the Open Quantum Materials Database"}, "ground_state": {"method": "r²SCAN", "program": "dft", "energy_above_hull_meV_per_atom": 0, "band_gap_eV": 0.99, "band_gap_with_spin_orbit_eV": 0.99, "magnetic_order": "none"}, "notes_on_the_results": {"notes": ["With 2% less and more volume (steps of 0.02 in ln V), and the shape and atoms relaxed, the pressure changes by +3.06 and −2.79 GPa, which is a bulk modulus of 146 GPa. Each 1% of volume changes a by 0.19%, b by 0.43% and c by 0.23%, and the angles too.", "The r²SCAN gap changes by +45 meV when squeezed and by −46 meV when stretched, so dE/d ln V is −2.28 eV and dE/dP is 15.6 meV per GPa.", "The least direct gap changes by +47 meV when squeezed and by −48 meV when stretched, so its dE/d ln V is −2.38 eV and its dE/dP is 16.2 meV per GPa.", "The remaining notes are on the crystal's structure and ground state.", "At its size, the gap in r²SCAN is typically 20 to 40% too narrow, by our tests, and can be under half the real one."]}, "run_times": {"this_property": ["r²SCAN relaxation in a fixed cell, 9 runs (12 atoms, 245 k-points): from 7 s (2 steps) to 18 s (5 steps) on 16 vCPUs (AMD EPYC), summing to 2.2 min.", "r²SCAN single point with band energies, 3 runs (12 atoms, bands at 45 k-points): from 12 s (75 k-points) to 15 s (144 k-points) on 4 vCPUs (AMD EPYC), summing to 41 s.", "Together these used 39 vCPU-minutes."]}}